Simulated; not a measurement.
{"material": "amorphous In₅₈Ga₂₆Zn₁₁Zr₅ oxide", "family": "amorphous oxide semiconductors", "design": {"base": "In", "second": "Ga", "second_percent": 26, "third": "Zn", "third_percent": 11, "fourth": "Zr", "fourth_percent": 5}, "nominal_atomic_percent": {"Ga": 10.53, "In": 23.48, "O": 59.51, "Zn": 4.45, "Zr": 2.02}, "method": "One cell of this glass, which learned potentials quenched from the melt and DFT then relaxed. One cell's values scatter about the glass's. Springs kept the hot anions from pairing. So fast a quench leaves more disorder than a real glass has, and the composition may really crystallise or unmix. VASP then calculated the cells in r²SCAN+rVV10 at one k-point, without spin. A cell counts as relaxed if no force is over 0.15 eV/Å. A learned potential proposes how the ions follow a strain or a field, and directions in which it slides are pinned. That can leave one cell's modulus a fifth too high. The moduli are Voigt's averages, an upper bound. Neighbours are counted within 1.32 times the cation's usual distance to its three nearest anions, and their means are over the cations. The mean bond length averages each kind of bond's median. The formation energy is from the elements' crystals and molecules, whose runs had their own cutoff and k-meshes, with no correction. The electrons' responses are plain r²SCAN's. ε∞ is from our DFT code, by perturbation theory on a 3×3×3 mesh, with the cells as VASP had relaxed them. The ions' part of κ is VASP's, with Born charges from a finite field at one k-point. The spectrum is VASP's, of independent electrons on a 3×3×3 mesh, with the empty bands raised by HSE06's shift. Tauc's line is fitted where α is 30,000 to 200,000 per cm, and no gap is given where it ends well below the cells' lowest transitions. The index is at 633 nm, from our DFT code's ε∞, with that spectrum's dispersion.", "check_against_measurements": {"summary": "Against measurements on dense films and bulk glasses of oxides and oxynitrides, this method's mean error, and its root-mean-square error in a change, were: density 1% low and 5% (45 cases); Young's modulus 18% low and 21% (29 cases); index 1% high and 3% (34 cases); dielectric constant κ 3% low and 37% (76 cases); Tauc gap 13% low and 23% (31 cases, and 1 with no value). Over amorphous materials of all sorts, they were 1% high and 2% for 50 bond lengths, and 1% high and 13% for 53 coordination numbers. No formation energy or thermal conductivity was compared. Those cases had ε∞ from VASP's finite field at one k-point, so the index and κ with our DFT code's ε∞ haven't been compared with measurements.", "properties": {"density": {"bar": "met", "least_change_taken_as_resolved": "12%"}, "Young's modulus": {"bar": "missed, with an error in a change of 21% (23% among films), against a bar of 11% and 64% for predicting no change", "least_change_taken_as_resolved": "26%"}, "refractive index": {"bar": "missed, with an error in a change of 4.1% among films, against a bar of 3.5% and 19% for predicting no change", "least_change_taken_as_resolved": "7%"}, "dielectric constant κ": {"bar": "missed, with an error in a change of 37% (45% among films), against a bar of 15% and 90% for predicting no change", "least_change_taken_as_resolved": "57%"}, "mean bond length": {"bar": "missed, with an error in a change of 2.7% among films, against a bar of 2% and 22% for predicting no change", "least_change_taken_as_resolved": "4%"}, "mean coordination number": {"bar": "missed, with an error in a change of 13% (15% among films), against a bar of 10% and 69% for predicting no change", "least_change_taken_as_resolved": "17%"}}}, "atoms_in_the_cell": {"Ga": 10, "In": 24, "O": 60, "Zn": 5, "Zr": 2}, "density_g_per_cm3": 6.446, "youngs_modulus_gpa": 124.17, "mean_coordination": 5.293, "mean_bond_length_angstrom": 2.088, "formation_energy_ev_per_atom": -1.948, "static_dielectric_constant": 14.664, "refractive_index": 2.117, "bulk_modulus_gpa": 121.579, "shear_modulus_gpa": 46.688, "electronic_dielectric_constant": 4.278, "hse06_gap_between_levels_at_gamma_ev": 2.672, "failures": [], "structure_from_the_learned_potential": {"cubic_cell_side_angstrom": 10.851, "positions_angstrom": {"Ga": [[10.178, 4.843, 7.858], [7.353, 9.99, 8.957], [2.353, 4.616, 4.624], [2.195, 3.739, 9.449], [7.915, 3.794, 1.173], [2.658, 0.574, 0.917], [1.649, 2.495, 6.669], [10.602, 3.832, 0.242], [7.915, 0.642, 3.382], [10.751, 1.254, 8.764]], "In": [[0.252, 1.446, 2.845], [7.811, 2.904, 8.912], [6.247, 7.277, 8.324], [0.287, 7.265, 5.413], [5.271, 9.327, 3.114], [5.888, 6.549, 1.586], [9.195, 2.608, 5.952], [0.506, 9.403, 0.089], [9.335, 8.631, 3.038], [3.587, 1.442, 3.979], [9.957, 5.028, 3.244], [8.025, 8.947, 6.032], [5.202, 4.745, 10.121], [4.746, 6.582, 4.84], [4.772, 3.972, 6.828], [2.063, 9.127, 2.96], [0.428, 10.487, 5.688], [5.941, 1.506, 0.956], [2.982, 6.821, 7.671], [8.939, 6.742, 10.534], [1.898, 6.563, 10.725], [5.883, 0.925, 6.322], [3.271, 3.924, 1.643], [3.56, 9.517, 6.003]], "O": [[6.052, 4.935, 5.3], [3.707, 3.268, 10.425], [0.027, 7.638, 9.912], [1.034, 10.684, 1.748], [9.147, 1.662, 7.906], [8.242, 8.325, 8.994], [4.103, 5.753, 0.746], [1.842, 8.255, 6.549], [10.009, 9.146, 6.596], [3.726, 4.889, 3.447], [6.801, 6.257, 10.362], [3.27, 5.382, 6.055], [3.58, 8.251, 4.111], [9.175, 5.224, 1.253], [5.664, 9.164, 9.138], [0.276, 8.945, 4.065], [2.381, 1.985, 2.126], [7.38, 0.222, 10.449], [4.909, 2.48, 2.555], [4.962, 10.684, 4.688], [0.872, 5.587, 4.244], [8.4, 4.238, 7.329], [2.108, 2.787, 4.905], [0.724, 2.63, 9.764], [7.396, 1.695, 4.898], [3.258, 7.786, 9.605], [10.28, 6.475, 7.111], [10.592, 3.297, 2.154], [1.898, 5.457, 8.843], [7.984, 9.737, 4.175], [1.48, 4.616, 0.527], [7.571, 2.345, 2.336], [6.594, 3.282, 10.673], [6.639, 4.734, 2.268], [9.349, 0.224, 2.254], [4.45, 0.686, 10.603], [5.903, 2.468, 7.966], [7.339, 7.144, 6.569], [3.014, 2.954, 7.851], [2.297, 10.344, 10.277], [10.2, 10.791, 9.917], [2.235, 10.741, 4.612], [1.407, 7.928, 1.368], [1.02, 0.875, 7.319], [8.544, 4.093, 4.51], [4.66, 7.786, 6.706], [10.29, 1.242, 4.759], [9.874, 4.977, 9.652], [9.045, 2.716, 10.802], [7.27, 10.47, 7.203], [0.17, 3.598, 6.783], [4.998, 5.531, 8.25], [8.811, 8.372, 1.085], [6.561, 10.763, 2.225], [4.137, 0.223, 7.309], [5.56, 8.531, 0.962], [4.907, 2.574, 5.247], [9.293, 6.857, 4.203], [3.664, 10.093, 1.84], [6.113, 7.432, 3.465]], "Zn": [[10.135, 8.109, 8.203], [4.177, 1.466, 8.799], [9.12, 0.824, 0.433], [7.974, 5.579, 5.716], [7.283, 9.498, 0.861]], "Zr": [[6.37, 3.418, 3.864], [4.169, 9.337, 10.478]]}}, "structure_relaxed_by_dft": {"cubic_cell_side_angstrom": 10.823, "positions_angstrom": {"Ga": [[10.206, 4.83, 7.867], [7.353, 9.99, 8.908], [2.346, 4.623, 4.6], [2.199, 3.712, 9.426], [7.902, 3.797, 1.179], [2.634, 0.566, 0.885], [1.662, 2.465, 6.632], [10.599, 3.8, 0.26], [7.892, 0.667, 3.363], [10.739, 1.217, 8.743]], "In": [[0.271, 1.452, 2.855], [7.804, 2.875, 8.904], [6.215, 7.281, 8.324], [0.268, 7.259, 5.398], [5.283, 9.309, 3.105], [5.865, 6.532, 1.599], [9.175, 2.596, 5.946], [0.454, 9.354, 0.121], [9.322, 8.649, 3.01], [3.579, 1.437, 3.947], [9.904, 5.042, 3.249], [7.984, 8.888, 5.971], [5.197, 4.744, 10.093], [4.764, 6.579, 4.858], [4.753, 3.96, 6.824], [2.067, 9.088, 2.949], [0.426, 10.443, 5.675], [5.912, 1.511, 0.924], [2.958, 6.806, 7.652], [8.925, 6.727, 10.502], [1.87, 6.538, 10.69], [5.867, 0.926, 6.297], [3.279, 3.913, 1.641], [3.541, 9.505, 5.983]], "O": [[6.037, 4.917, 5.317], [3.724, 3.252, 10.4], [0.037, 7.601, 9.871], [1.026, 10.648, 1.748], [9.129, 1.626, 7.888], [8.217, 8.306, 8.975], [4.091, 5.743, 0.749], [1.815, 8.261, 6.546], [9.958, 9.113, 6.558], [3.741, 4.894, 3.437], [6.794, 6.243, 10.338], [3.253, 5.377, 6.045], [3.582, 8.222, 4.107], [9.138, 5.252, 1.27], [5.649, 9.174, 9.128], [0.281, 8.935, 4.049], [2.367, 1.985, 2.101], [7.357, 0.269, 10.398], [4.897, 2.479, 2.533], [4.952, 10.658, 4.665], [0.858, 5.592, 4.226], [8.405, 4.218, 7.353], [2.089, 2.781, 4.855], [0.751, 2.571, 9.768], [7.372, 1.705, 4.893], [3.264, 7.727, 9.59], [10.232, 6.452, 7.083], [10.56, 3.302, 2.166], [1.854, 5.423, 8.798], [7.927, 9.718, 4.133], [1.501, 4.59, 0.529], [7.555, 2.357, 2.346], [6.582, 3.286, 10.651], [6.614, 4.734, 2.276], [9.343, 0.224, 2.255], [4.401, 0.676, 10.57], [5.897, 2.453, 7.955], [7.278, 7.111, 6.559], [3.018, 2.94, 7.824], [2.261, 10.26, 10.239], [10.147, 10.729, 9.883], [2.226, 10.725, 4.588], [1.379, 7.87, 1.39], [1.041, 0.841, 7.297], [8.527, 4.089, 4.519], [4.637, 7.79, 6.707], [10.264, 1.233, 4.757], [9.885, 4.959, 9.661], [9.03, 2.708, 10.778], [7.245, 10.426, 7.142], [0.185, 3.569, 6.775], [4.96, 5.532, 8.232], [8.859, 8.409, 1.033], [6.543, 10.753, 2.188], [4.11, 0.242, 7.265], [5.571, 8.504, 0.969], [4.877, 2.573, 5.228], [9.256, 6.885, 4.19], [3.655, 10.046, 1.819], [6.126, 7.417, 3.475]], "Zn": [[10.108, 8.097, 8.174], [4.165, 1.456, 8.772], [9.102, 0.822, 0.435], [7.961, 5.538, 5.771], [7.279, 9.486, 0.828]], "Zr": [[6.348, 3.427, 3.865], [4.144, 9.295, 10.464]]}}, "run_times": ["r²SCAN response to a field in our DFT code, 4 runs (99 to 101 atoms): 27 to 36 s each on one H100."]}